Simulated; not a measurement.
{"formula": "Ca2MgPt2", "space_group": "Immm", "property": "Bader charges", "method": {"name": "r²SCAN, with Bader's analysis of the density", "program": "our DFT code", "known_error": "In our tests on over 100 crystals, our DFT code's and VASP's mean charges of an element differed by 0.01 e in the median, and by about 0.3 e at most, in perchlorates, where our DFT code's match a calculation with all the electrons."}, "notes": ["A Bader charge is not an oxidation state: in a salt it's usually smaller, and in an alloy it also counts how the atoms share the space.", "Our own script averages the atoms' charges, and gives any maximum of the density on a bond between two like atoms of a non-metal or metalloid to those atoms.", "Electrons between the atoms, as in an electride, count as an atom's unless the density has a maximum there.", "The values leave out spin–orbit coupling."], "structure": {"cell": {"a": 4.303, "b": 5.826, "c": 8.768}, "sites": [["Ca", "4i", 0, 0, 0.2999], ["Mg", "2b", 0, 0.5, 0.5], ["Pt", "4g", 0, 0.2678, 0]], "relaxed_in": "r²SCAN", "starting_structure": "a calculated one from the Materials Project"}, "values": {"mean_charges_e": {"Ca": 1.36, "Mg": 1.38, "Pt": -2.05}, "mean_basin_volumes_Å3": {"Ca": 14.2, "Mg": 8.7, "Pt": 36.3}}, "ground_state": {"method": "r²SCAN", "program": "our DFT code", "energy_above_hull_meV_per_atom": 0, "magnetic_order": "none"}, "run_times": {"this_property": ["Our DFT code, r²SCAN single point with Bader charges (5 atoms, 864 k-points): 9 s on 4 vCPUs (AMD EPYC)."]}}